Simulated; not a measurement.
{"formula": "Mn3Pd12Pt", "space_group": "P4/mmm", "property": "magnetocrystalline anisotropy and orbital moments", "method": {"name": "r²SCAN with spin–orbit coupling, in the projected form, by second variation, summed by tetrahedra", "program": "dft", "known_error": "On 20 ferromagnetic metals in our tests, given their measured structures and orders, it had the measured easy direction for 16 and the anisotropy constant within a factor of two for 10, but another order can reverse its sign. r²SCAN has no unique form for spins that can tilt. On 60 random magnets with small cells, in the DFT code but with smearing, older PAW data and coarser k-meshes, the spin–orbit part in its multicollinear form, which we trust less, differed from the projected form's by a median of 21%, and had the other sign for 6. In the projected form, second variation came within 10% of self-consistent runs for 56 of the 58 of those that had both."}, "notes": ["The anisotropy is for 0 K, and includes the dipolar energy. We haven't tested the orbital moments against measurements.", "An element's sites are numbered as they come in the structure.", "The remaining notes are on the crystal's structure and ground state.", "r²SCAN can give a metal moments that are too large, or that the real one lacks, and can choose the wrong order."], "caution": "Some of these results are doubtful; see the notes after them.", "structure": {"cell": {"a": 3.896, "c": 15.709}, "sites": [["Mn", "1a", 0, 0, 0], ["Mn", "2g", 0, 0, 0.2488], ["Pd", "1c", 0.5, 0.5, 0], ["Pd", "1d", 0.5, 0.5, 0.5], ["Pd", "2h", 0.5, 0.5, 0.2487], ["Pd", "4i", 0, 0.5, 0.1245], ["Pd", "4i", 0, 0.5, 0.3728], ["Pt", "1b", 0, 0, 0.5]], "relaxed_in": "r²SCAN", "starting_structure": "a calculated one from the Alexandria database"}, "values": {"anisotropy_constant_MJ_per_m3": -0.14, "anisotropy_energy_meV_per_magnetic_atom": -0.071, "easy_plane_at_right_angles_to": "c", "direction_is_clear_of_the_k_point_error": false, "spin_magnetisation_T": 0.8, "orbital_moments_μB": {"spins along c": {"Mn1": 0.012, "Mn2": 0.012, "Pd1": 0.02, "Pd2": 0.003, "Pd3": 0.021, "Pd4": 0.022, "Pd5": 0.028, "Pt": 0.096}, "spins along a": {"Mn1": 0.012, "Mn2": 0.012, "Pd1": 0.022, "Pd2": 0.023, "Pd3": 0.026, "Pd4": 0.022, "Pd5": 0.018, "Pt": 0.134}}}, "ground_state": {"method": "r²SCAN", "program": "dft", "energy_above_hull_meV_per_atom": 21, "magnetic_order": "ferromagnetic"}, "notes_on_the_results": {"notes": ["Spin–orbit coupling is added to the collinear state by second variation. In r²SCAN the spin moments within atomic spheres are Mn1 4.18, Mn2 4.20, Pd1 0.28, Pd2 0.21, Pd3 0.30, Pd4 0.28, Pd5 0.31, Pt 0.24 μB. The magnetic atoms are taken to be those of Mn1 and Mn2.", "The spins come out lying in the plane at right angles to c. Along c they cost 0.071 meV per magnetic atom more, so K = −0.144 MJ/m³, to within about 0.109 from the k-points and how they are summed. K is too near its error, so which direction is easier isn't settled.", "In meV per magnetic atom, the energy along a less that along c is made of +0.064 from spin–orbit coupling in second variation with smearing, −0.108 from removing the smearing and −0.027 from the dipolar fields between the atoms (without a sample's shape). Half the change in each element's spin–orbit energy is Mn −0.011, Pd −0.121, Pt +0.504. That splits what two elements cause together equally between them, and would add up to the first part if second order were exact. Here the shares add up to +0.372, which is far from it, so they are at best a rough guide to which element causes the anisotropy.", "Orbital moments are means over a site's atoms, projected on orthogonalised (Löwdin) atomic orbitals, in second variation, and positive where parallel to the atom's spin.", "The anisotropy field 2|K|/M would be 0.45 T, but no field, magnetic hardness or energy product is given as a value, since K's sign isn't settled.", "The elements' parts add up to far more than the first part, as second order isn't enough, so second variation may be far off a self-consistent result.", "The dipolar part is summed over the spin density of the run without spin–orbit coupling. It leaves out each atom's field on itself, taking an atom to be all the points that lie nearest to it.", "In its projected form, r²SCAN sees the spin density only along the direction that is being tested, so a tilt of the spins away from that direction has no exchange field.", "By the DFT code's own check, second variation's spin–orbit part may be off even in sign, through terms of higher order in the coupling or too coarse a k-mesh.", "The finest k-mesh has 5,400 points. The directions' energies are summed on it by tetrahedra, which have no smearing but converge more slowly with the k-mesh. The density, the spin and orbital moments and the elements' shares have a Gaussian smearing of 0.1 eV. The PAW data and the cutoff, of 627 eV, are the defaults of the DFT code."]}, "run_times": {"this_property": ["r²SCAN single point (16 atoms, 200 k-points, spin-polarised): 36 s on 8 vCPUs (Intel Xeon).", "NumPy and SciPy, dipolar sum over the spin density: 8 s on 8 vCPUs (Intel Xeon).", "r²SCAN single point with force-theorem magnetic anisotropy, continued from the converged state, 2 runs (16 atoms, 200 k-points, spin-polarised): 5.8 min (1,600-point k-mesh for the non-self-consistent bands) and 13 min (5,400-point k-mesh for the non-self-consistent bands) on 8 vCPUs (Intel Xeon).", "Together these used 2.6 vCPU-hours."]}}